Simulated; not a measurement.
{"formula": "BaIn2Te2Se2", "space_group": "Cccm", "property": "phonon spectrum", "method": {"name": "harmonic phonons by finite displacements in r²SCAN+rVV10", "program": "The DFT code for the forces and phonopy 4.13 for the interpolation, with our own scripts for the force constants and sums", "known_error": "In our tests of r²SCAN on insulators without moments, the highest optical frequency at Γ, without any longitudinal shift, was typically 1.3% from the measured one (91 crystals) and the entropy at 298 K 1.2% (62), with nine in ten within about 6 and 4%, but one soft polar mode was 30% too low."}, "notes": ["The force constants are from frozen waves at 6 distinct wavevectors, on a superlattice that is at least 13 Å across.", "The LO–TO splitting is from Born charges and ε∞ found by perturbation theory with r²SCAN.", "The sums over the modes are given whether or not the crystal survives to each temperature, and leave out anharmonicity and thermal expansion.", "An instability between the calculated wavevectors could be missed, as could a weak one to a uniform strain.", "The Debye temperature is that of a Debye spectrum with the same mean frequency, and can lie far from the usual one, which rests on the sound waves.", "The dispersion's lines are in the reciprocal axes of the conventional cell, and run from Γ up to the wave that doubles the primitive cell. A point with * is interpolated, which is least sure for the lowest branches, and can make a real mode imaginary. At ζ = 0 the longitudinal modes have their shift for that direction.", "Wavevectors q are in the reciprocal axes of the conventional cell. After ≡ comes the shortest equivalent one.", "The values leave out spin–orbit coupling.", "The remaining notes are on the crystal's structure and ground state.", "The gap in r²SCAN+rVV10 is typically 20 to 30% too narrow, by our tests.", "With spin–orbit coupling a gap in r²SCAN+rVV10 is usually too narrow, so it needn't be nearer the real one than the gap without."], "values": {"has_imaginary_modes": false, "highest_frequency_cm-1": 225, "optical_frequencies_at_gamma_cm-1": [29, 35, 36, 41, 43, 50, 52, 54, 58, 63, 64, 66, 83, 89, 93, 97, 101, 103, 104, 105, 109, 110, 116, 131, 140, 144, 151, 157, 159, 163, 164, 166, 167, 167, 185, 204, 204, 223, 224], "frequencies_at_zone_boundary_cm-1": {"q = (0, 0, 1/2)": [20, 20, 23, 23, 34, 34, 37, 37, 50, 50, 60, 60, 61, 61, 71, 71, 91, 91, 99, 99, 105, 105, 113, 113, 116, 116, 135, 135, 149, 149, 158, 158, 164, 164, 166, 166, 186, 186, 204, 204, 224, 224], "q = (1/2, 1/2, 0)": [21, 34, 35, 41, 45, 45, 46, 47, 51, 60, 64, 64, 69, 73, 75, 80, 81, 82, 83, 92, 99, 99, 99, 109, 112, 117, 145, 145, 148, 149, 149, 150, 163, 166, 174, 174, 180, 189, 212, 214, 216, 225], "q = (1/2, 1/2, 1/2)": [24, 34, 38, 38, 45, 45, 47, 50, 52, 61, 62, 63, 68, 72, 72, 79, 81, 81, 83, 93, 97, 100, 102, 111, 113, 116, 144, 145, 149, 149, 149, 150, 163, 166, 174, 174, 180, 189, 212, 213, 217, 223], "q = (1, 0, 0) ≡ (0, 1, 0)": [28, 32, 39, 41, 42, 47, 48, 49, 50, 53, 57, 60, 64, 78, 79, 83, 90, 90, 97, 101, 102, 102, 104, 107, 108, 111, 134, 137, 145, 149, 158, 159, 164, 165, 167, 170, 170, 184, 217, 220, 222, 224], "q = (1, 0, 1/2) ≡ (0, 1, 1/2)": [34, 34, 37, 37, 42, 42, 47, 47, 55, 55, 63, 63, 67, 67, 81, 81, 90, 90, 95, 95, 105, 105, 106, 106, 109, 109, 135, 135, 147, 147, 158, 158, 164, 164, 170, 170, 178, 178, 219, 219, 223, 223]}, "dispersion_cm-1": {"(ζ, 0, 0)": {"ζ = 0": [0, 0, 0, 29, 36, 36, 41, 43, 51, 52, 54, 58, 63, 64, 66, 83, 89, 93, 97, 102, 103, 104, 105, 109, 110, 116, 133, 140, 144, 151, 157, 159, 164, 166, 167, 167, 183, 185, 205, 219, 223, 224], "ζ = 1/2*": [32, 38, 38, 38, 40, 43, 43, 51, 56, 56, 64, 66, 68, 69, 69, 73, 78, 88, 88, 94, 96, 99, 104, 105, 113, 117, 145, 146, 147, 149, 149, 150, 164, 165, 174, 174, 184, 186, 212, 213, 218, 224], "ζ = 1": [28, 32, 39, 41, 42, 47, 48, 49, 50, 53, 57, 60, 64, 78, 79, 83, 90, 90, 97, 101, 102, 102, 104, 107, 108, 111, 134, 137, 145, 149, 158, 159, 164, 165, 167, 170, 170, 184, 217, 220, 222, 224]}, "(0, ζ, 0)": {"ζ = 0": [0, 0, 0, 29, 35, 36, 42, 43, 50, 52, 54, 58, 63, 64, 66, 83, 89, 93, 97, 101, 103, 104, 105, 109, 116, 117, 131, 144, 145, 151, 157, 159, 163, 166, 167, 167, 167, 185, 204, 220, 223, 224], "ζ = 1/2*": [20, 22, 35, 37, 40, 42, 42, 49, 49, 52, 58, 59, 61, 68, 74, 79, 90, 91, 95, 98, 100, 104, 108, 109, 114, 115, 132, 141, 145, 150, 157, 159, 164, 165, 167, 168, 169, 184, 211, 220, 222, 224], "ζ = 1": [28, 32, 39, 41, 42, 47, 48, 49, 50, 53, 57, 60, 64, 78, 79, 83, 90, 90, 97, 101, 102, 102, 104, 107, 108, 111, 134, 137, 145, 149, 158, 159, 164, 165, 167, 170, 170, 184, 217, 220, 222, 224]}, "(0, 0, ζ)": {"ζ = 0": [0, 0, 0, 29, 35, 36, 41, 43, 50, 52, 54, 58, 63, 65, 66, 83, 89, 93, 97, 101, 103, 104, 105, 110, 116, 124, 131, 140, 144, 151, 157, 159, 163, 164, 166, 167, 185, 187, 204, 205, 223, 224], "ζ = 1/4*": [10, 12, 20, 29, 30, 35, 37, 47, 48, 51, 56, 59, 62, 64, 67, 78, 90, 93, 97, 101, 105, 105, 109, 111, 115, 122, 132, 138, 146, 150, 157, 159, 163, 164, 166, 167, 185, 187, 204, 204, 223, 224], "ζ = 1/2": [20, 20, 23, 23, 34, 34, 37, 37, 50, 50, 60, 60, 61, 61, 71, 71, 91, 91, 99, 99, 105, 105, 113, 113, 116, 116, 135, 135, 149, 149, 158, 158, 164, 164, 166, 166, 186, 186, 204, 204, 224, 224]}}, "density_of_states": {"bin_width_cm-1": 20, "percent_of_modes": [1, 10, 16, 12, 12, 12, 2, 12, 11, 3, 6, 4]}, "mean_frequency_cm-1": 110, "mean_frequency_by_element_cm-1": {"Ba": 76, "In": 119, "Te": 99, "Se": 127}, "debye_temperature_of_the_mean_frequency_K": 211, "widest_gap_cm-1": 15, "branch_groups": [{"branches": 26, "range_cm-1": [0, 124], "kinetic_energy_percent": {"Te": 30, "Se": 24, "In": 23, "Ba": 22}}, {"branches": 12, "range_cm-1": [131, 189], "kinetic_energy_percent": {"Te": 34, "In": 34, "Se": 31}}, {"branches": 4, "range_cm-1": [204, 225], "kinetic_energy_percent": {"Se": 49, "In": 47}}], "zero_point_energy_meV_per_atom": 20.4, "vibrational_free_energy_meV_per_atom": {"50 K": 19, "100 K": 11, "200 K": -19, "298 K": -60, "600 K": -232, "1000 K": -519}, "vibrational_entropy_J_per_K_mol_atoms": {"50 K": 9.1, "100 K": 20.5, "200 K": 35.7, "298 K": 45.2, "600 K": 62.4, "1000 K": 75.1}, "isochoric_heat_capacity_J_per_K_mol_atoms": {"50 K": 12.8, "100 K": 19.8, "200 K": 23.4, "298 K": 24.2, "600 K": 24.8, "1000 K": 24.9}, "isochoric_specific_heat_at_298_K_J_per_g_K": 0.217, "mean_on_site_force_constant_N_per_m": {"Ba": 54, "In": 127, "Te": 92, "Se": 91}, "rms_displacement_along_one_axis_at_298_K_Å": {"Ba": 0.13, "In": 0.128, "Te": 0.127, "Se": 0.125}, "rms_displacement_along_one_axis_at_0_K_Å": {"Ba": 0.044, "In": 0.044, "Te": 0.043, "Se": 0.048}, "rms_displacement_by_axis_at_298_K_Å": {"Ba": {"a": 0.149, "b": 0.111, "c": 0.128}, "In": {"a": 0.101, "b": 0.143, "c": 0.138}, "Te": {"a": 0.124, "b": 0.144, "c": 0.113}, "Se": {"a": 0.124, "b": 0.122, "c": 0.129}}}, "structure": {"cell": {"a": 7.017, "b": 11.779, "c": 11.765}, "sites": [["Ba", "4a", 0, 0, 0.25], ["In", "8l", 0.009, 0.2682, 0], ["Te", "8k", 0.25, 0.25, 0.3194], ["Se", "8l", 0.2217, 0.081, 0]], "relaxed_in": "r²SCAN+rVV10", "starting_structure": "a calculated one, made by putting other elements into a structure from the Materials Project or the Crystallography Open Database and relaxing it with the learned potential PET-OMat"}, "ground_state": {"method": "r²SCAN+rVV10", "program": "dft", "energy_above_hull_meV_per_atom": 17, "magnetic_order": "none"}, "notes_on_the_results": {"notes": ["The optical frequencies at Γ are without the shift of the longitudinal modes, which takes none above the highest.", "The zone's boundary is listed only where a wave doubles the cell. The softest mode there has 36% of its kinetic energy on Te, 27% on In, 19% on Se and 18% on Ba, and moves the atoms mostly along b."]}, "run_times": {"this_property": ["r²SCAN+rVV10 single point (14 atoms, 64 k-points): 29 s on 4 vCPUs (AMD EPYC).", "r²SCAN+rVV10 single point, 57 runs: from 12 s (14 atoms, 64 k-points) to 49 s (28 atoms, 32 k-points) on 16 vCPUs (AMD EPYC), summing to 30 min.", "r²SCAN DFPT permittivity and Born charges with their ground state (14 atoms, 32 k-points, further k-points of its own for the field's response): 63 s on 16 vCPUs (AMD EPYC).", "phonopy, phonon spectrum and thermal properties from given force constants (14 atoms): 3 s on 4 vCPUs (AMD EPYC).", "phonopy, phonon density of states from given force constants (14 atoms): 2 s on 4 vCPUs (AMD EPYC).", "phonopy, phonon dispersion from given force constants (14 atoms): 2 s on 4 vCPUs (AMD EPYC).", "Together these used 8.4 vCPU-hours."]}}